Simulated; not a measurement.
{"formula": "Ag3FeV2O8", "space_group": "C2/c", "property": "magnetic ground state among collinear orders", "method": {"name": "r²SCAN+U (U = 2.5 eV on Fe and 1 eV on V)", "program": "dft", "known_error": "On oxides and halides with a U in our tests, it told rightly whether a magnet has a net moment or is an antiferromagnet in 158 of 184, missed measured ordered moments by 0.3 μB on average, and gave an order to 10 of 11 that really have none. Its competing phases and elements may have used one too. Put on one zero, their energies agreed within 0.13 meV per atom in nine of ten, but about one magnetic run in fifty ended in another state."}, "notes": ["The moments are spins alone, and a site's is that within a sphere whose radius is about 0.4 of its atom's shortest bond.", "A label such as O1 counts that element's sites, in the structure's order.", "In our tests on oxides, the gap in r²SCAN with a U missed measured ones by 0.5 eV on average, and was about as often too wide as too narrow."], "caution": "Some of these results are doubtful; see the notes after them.", "structure": {"cell": {"a": 9.834, "b": 5.068, "c": 14.479, "beta": 95.15}, "sites": [["Ag", "4e", 0, 0.0375, 0.25], ["Ag", "8f", 0.1575, 0.444, 0.6484], ["Fe", "4a", 0, 0, 0], ["V", "8f", 0.1674, 0.4645, 0.8972], ["O", "8f", 0.0562, 0.1914, 0.8851], ["O", "8f", 0.1094, 0.3227, 0.4751], ["O", "8f", 0.1658, 0.1398, 0.0734], ["O", "8f", 0.1647, 0.3708, 0.2952]], "relaxed_in": "r²SCAN+U (U = 2.5 eV on Fe and 1 eV on V)", "starting_structure": "a measured one from the Crystallography Open Database"}, "values": {"magnetic_order": "antiferromagnetic", "kind_of_order_is_decided_in_this_method": true, "net_moment_μB_per_formula_unit": 0.0, "site_moments_μB": {"Fe": [4.0, -4.0], "O1": [0.07, -0.07], "O2": [0.06, -0.06], "O3": [0.07, -0.07]}, "list_of_orders": [{"order": "the ground state's order (spins opposed in all of the Fe–Fe pairs at 5.07 Å, half at 5.53 Å and all at 7.24 Å)", "energy_meV_per_magnetic_atom": -3.2}, {"order": "spins opposed in all of the Fe–Fe pairs at 5.07 Å, half at 5.53 Å and half at 7.24 Å", "energy_meV_per_magnetic_atom": -3.1}, {"order": "spins opposed in all of the Fe–Fe pairs at 5.07 Å, half at 5.53 Å and none at 7.24 Å", "energy_meV_per_magnetic_atom": -2.9}, {"order": "spins opposed in none of the Fe–Fe pairs at 5.07 Å, all at 5.53 Å and all at 7.24 Å", "energy_meV_per_magnetic_atom": -2.6}, {"order": "parallel spins", "energy_meV_per_magnetic_atom": 0}]}, "ground_state": {"method": "r²SCAN+U", "program": "dft", "energy_above_hull_meV_per_atom": 0}, "notes_on_the_results": {"notes": ["By their coarse meshes of k-points, the list's energies can be several meV off.", "Spins are opposed in all of the Fe–Fe pairs at 5.07 Å and in half at 5.53 Å.", "This is the lowest state found from 11 collinear starts. The list's distances and energies, per Fe, are from rougher runs with fewer k-points, on the structure relaxed from parallel spins. With the full k-points, and relaxed only where that promised a gain, this state lies 3.2 meV per Fe below parallel spins. Relaxing this order promised next to no gain, so its structure is the one to which the parallel start relaxed. The list leaves out further states, from −2.5 up."]}}